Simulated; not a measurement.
{"fragment": "O2", "formula": "O2", "covered_by": "cymene*, 1 in the cell, or 0.6 a nm²", "abbreviations": {"cymene": "p-cymene, C10H14"}, "face": "Ru(0001)", "about": "Part of a network of reactions for the thermal atomic layer deposition of Ru on itself. The slab was cut from the crystal at rev-vdW-DF2's lattice (a = 2.711, c = 4.276 Å), and is 6.4 Å thick, with its lowest 50% of atoms held. In rev-vdW-DF2's tests of this slab with Cl, CO and an adatom, a finer k-mesh than the energies' moved an energy of adsorption by up to 0.01 eV (0.5%), a wider cell (where the site was the same) by 0.01 eV (0.6%), and more held layers by 0.07 eV (3.3%), where the percentages are of those energies' mean size.", "method": "Plane-wave PAW DFT in our DFT code. rev-vdW-DF2 made the structures and vibrations, from starts that learned potentials proposed, and r²SCAN+rVV10, optB88-vdW and RPBE are single points on those structures. optB88-vdW is close kin to rev-vdW-DF2, so their agreement shows little. RPBE has no dispersion, so it binds large fragments too weakly, to the slab and to each other. A star marks what is adsorbed. Energies are electronic, with no zero-point energy unless they say so. PET-MAD ran with D3 dispersion. The slab is Ru100, with its lowest 50 atoms held, in a cell of 1.59 nm² by 25 Å, with a dipole correction. Its k-mesh is 2×2 shifted for structures and 3×3 shifted for energies, which are extrapolated from a Gaussian smearing of 0.2 eV. Each energy had a search for lower electronic states. rev-vdW-DF2's also tested for a magnet, and the other methods have spin only where it found one. In a bond or a structure the slab's atoms are marked (s) and the layer's (l), and z is from the slab's highest atom under the layer alone. Atoms count as bonded within 1.22 times the sum of their covalent radii plus 0.1 Å, and hollows of different stacking aren't told apart. Wavenumbers are with the slab held still, so by the reduced mass the stretch of a bond to one of its atoms is too low, by up to about half where that atom is much the lighter. The layer is held still too, so the stretch of a heavy atom's bond to one of its light atoms can be several times too low. The layer's copies are spectators, and whatever the equation names is added to them. Every structure has that same count, which stay whole on the slab but are arranged anew, and its energy is taken against the layer alone, as its own search arranged it, which needn't be the lowest way. What is added can squeeze the spectators into the rest of a small cell, which can cost more than on a wide face at this coverage. Only a metal atom that is added, bare or in a complex, may bond to spectators, and not if one of its ligands is their like. Any other bond to one counts as another species, and so as another step. Whether such a layer would form, or last at a process's temperature, isn't tested here.", "the_layer_alone_in_rev-vdW-DF2": {"copies_by_their_bonds": {"C to 1 Ru (×5); H to 1 Ru": 1}}, "known_errors": ["Against 9 binding energies of H, O and small molecules on Ru, Rh and Ir, derived from measurements, the mean absolute error was 0.33 eV (29% of the mean size) in rev-vdW-DF2, 0.49 (43%) in r²SCAN+rVV10, 0.33 (29%) in optB88-vdW and 0.29 (25%) in RPBE. In rev-vdW-DF2, all of them were too strong. RPBE's error is mostly that of NH₃ and two alkanes, which it binds too weakly or not at all. In rev-vdW-DF2, 7 differences between them of over 0.2 eV (0.61 on average) were 25% off, and 100% had the right sign. So rev-vdW-DF2 missed our pass mark (0.2 eV and 25%, with differences under 50% off and 85% right in sign). Trends between faces are barely tested. No measured case had a halogen, a precursor or a large ligand, or was on Mo or a compound.", "That check is of clean faces. Among spectators only two values were checked, water's binding among O on Ru and CO's barrier to burning among O on Rh (with 0.44 of a layer, against the measured 0.5), and the mean absolute error was 0.18 eV (20% of the mean size) in rev-vdW-DF2, 0.33 (37%) in r²SCAN+rVV10, 0.18 (21%) in optB88-vdW and 0.27 (30%) in RPBE. These are too few for a pass.", "A lower arrangement may exist. A fragment that is no step's reactant has seldom had such a start.", "Of 161 random states and tops on covered faces, a search twice as long from another seed found one lower by over 0.1 eV for 29 (18%), by 1.12 eV at most, and only a higher one for 25. It found one for 1 of the 2 that had none.", "In 14 random cases with no spin in the narrower cells, VASP's r²SCAN+rVV10 gave the saddles' heights over their two ends within 0.008 eV of this program's on average (1.0% of their mean size), and 0.04 eV at worst."], "search": "The learned potential PET-MAD relaxed 56 starts, and then 32 changes to the lowest. The starts brought the free molecule down onto the layer or into a hole in it, or took its poses from the clean face, so a lower form may lie behind a barrier. Some were set aside, as it bonded to a spectator (6 starts); it broke up (5 starts). Another learned potential relaxed the lowest again. DFT relaxed 5 of the proposed structures.", "reaction": "O2(g) → O2*", "its_energy_eV": {"covered": {"rev-vdW-DF2": -2.2, "r²SCAN+rVV10": -2.14, "optB88-vdW": -2.26, "RPBE": -1.43, "range": "0.83 eV, 41% of their mean size (0.12 eV without RPBE)", "signs": "agree"}}, "in_rev-vdW-DF2": {"bonded": "O to 1 Ru (×2)", "bonds_to_the_slab_Å": {"O1–Ru(s)": [1.97], "O2–Ru(s)": [1.96]}, "own_bonds_Å": {"O1–O2": 1.43}, "bader_charge_e": -0.84, "bader_charges_e": {"O1": -0.43, "O2": -0.41}, "work_function_eV": {"the_layer_alone": 4.25, "with_it": 4.42}, "wavenumbers_cm-1": "68 129 229 423 504 632", "to_the_nearest_spectators_Å": ["O1–H(l) 2.56"], "structure_Å": "O1 0.00 0.00 1.87; O2 -0.67 1.27 1.88; Ru(s) 0.45 -0.44 0.01; Ru(s) -0.86 1.88 0.02; H(l) 1.53 -1.02 3.66"}, "notes": ["So that value says nothing of the layer's effect, and isn't given."], "doubts": ["Some of these results are doubtful; see the notes after them."], "notes_on_the_results": {"doubts": ["In rev-vdW-DF2 4 of 5 starts of O2* didn't stay as they were. The lowest of those became 2 O*, 3.57 eV below the given state, which may be short-lived."]}, "run_times": ["a search for a fragment's layers with the learned potential PET-MAD (244 atoms): 3,726 s on 16 vCPUs (AMD EPYC).", "anneals by molecular dynamics, and relaxations with a learned potential, and not DFT (124 atoms): 136 s on one shared H100.", "relaxations with a learned potential, and not DFT, 2 runs (124 to 126 atoms): 2 s each on one shared H100.", "rev-vdW-DF2 relaxation of a slab in our DFT code, 10 runs (124 to 126 atoms): 252 to 2,454 s each on 16 vCPUs (AMD EPYC, Intel Xeon).", "a run of our DFT code that needed more memory (124 atoms): 637 s on 16 vCPUs (AMD EPYC).", "rev-vdW-DF2 single point on a slab in our DFT code, with a search for lower electronic states (124 atoms): 344 s on 32 vCPUs (AMD EPYC).", "a search for a fragment's poses with the learned potential PET-MAD (102 atoms): 189 s on 16 vCPUs (AMD EPYC).", "a search for a fragment's poses among spectators with the learned potential PET-MAD (126 atoms): 396 s on 16 vCPUs (AMD EPYC).", "r²SCAN+rVV10 single point on a slab in our DFT code, with a search for lower electronic states, 2 runs (124 to 126 atoms): 345 to 407 s each on 16 vCPUs (AMD EPYC).", "optB88-vdW single point on a slab in our DFT code, with a search for lower electronic states, 2 runs (124 to 126 atoms): 95 to 124 s each on 16 vCPUs (AMD EPYC).", "RPBE single point on a slab in our DFT code, with a search for lower electronic states, 2 runs (124 to 126 atoms): 77 to 101 s each on 16 vCPUs (AMD EPYC).", "rev-vdW-DF2 single point on a slab in our DFT code, with a search for lower electronic states, 2 runs (124 to 126 atoms): 85 to 1,317 s each on 16 vCPUs (AMD EPYC).", "rev-vdW-DF2 force constants of an adsorbate by finite differences in our DFT code (126 atoms): 398 s on 16 vCPUs (AMD EPYC)."]}